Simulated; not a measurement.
{"subject": "A step of wet etching: the Si–C bond of Si(OH)₃–CH₂SiH₃, attacked in water by HF, with 6 further water molecules", "context": "The cluster is a free molecule that stands for one site of SiC or SiCO, with no lattice to hold it. The etchant is met in dilute HF. Clusters and etchants are crossed systematically, so this needn't be a workable etch, and one step's rate isn't a film's etch rate.", "cluster_smiles": "O[Si:1](O)(O)[CH2:2][SiH3]", "etchant_smiles": "[FH:3]", "numbered_atoms": "1 is the centre, 2 leaves it, and 3 or an atom like it attacks. Protons on N, O, S and halogens are free to move, so the names are of the starting forms.", "total_charge": 0, "method": {"search": "A learned potential (OrbMol-v2), with a correction for the solvent that we fitted to DFT, searched at random for the complexes, intermediates and saddles, with protons passing directly or by way of the other molecules. It kept only paths on which the named etchant breaks the named bond, though a water may bind the centre too, and which leave the cluster's other bonds whole. So an attack by another of the molecules, on another bond or on a capping group may be faster. Most of that search ran on a quicker network that we taught to copy the potential, which then refined the lowest. All structures are closed shells, so no path by way of radicals, or of the solid's own electrons and holes, was searched.", "structures_and_vibrations": "B3LYP-D4 in PySCF, in a C-PCM continuum of water with SMD's radii (but at least 2 Å for metals), then converged the lowest candidates, followed each saddle downhill to both its ends by relaxations in short steps, and gave the vibrations, by differences of its forces. Its basis is def2-SVP on H to F, and def2-TZVP on heavier atoms without the main groups' f functions, with diffuse functions on N, chalcogens and halogens. Every structure, vibration and energy here is from DFT or beyond. ", "energies": "Final energies are single points by PySCF, in the def2-TZVPD basis with density fitting, in SMD's continuum of water at 25 °C, with SMD18's radii for Br and I and at least 2 Å for each metal. Elements past Kr have def2's scalar-relativistic core potentials, and there is no other relativity, no spin–orbit coupling and no counterpoise correction. The second continuum is C-PCM, with 1.2 times the van der Waals radii (1.32 Å for H, and at least 2.4 Å for metals) and no surface tensions. The values in a vacuum are on the same structures. There most ions with two or more negative charges don't bind their last electrons, which only the basis holds in. CCSD(T) is a composite estimate of its basis limit in a vacuum, with ωB97M-V's solvation energy added: Hartree–Fock in quadruple zeta, MP2's correlation extrapolated from triple and quadruple zeta (both by PySCF), and Psi4's DLPNO-CCSD(T) less its local MP2 in triple zeta, with its normal cut-offs, but for a tight one on pairs and looser ones on triples. The bases are jun-cc-pV(n+d)Z for H, B to F and Al to Cl, cc-pwCVnZ for the d block, and aug-cc-pwCVnZ less its highest diffuse shell for the heavier p block, with core potentials from Cu on. The d block's outer cores and the heavier p block's d shells are correlated, and other cores are frozen. On 14 small reactions of ours, the local approximation was 0.014 eV (0.6% of their mean size) from canonical CCSD(T) on average, and at most 0.04 eV (3%), and bound every complex a little too weakly.", "charges_and_bond_orders": "Charges, Wiberg's bond orders (both in intrinsic atomic orbitals) and frontier levels are ωB97M-V's in SMD. Atoms are numbered by their lines in that point's own structure, and angles are in degrees.", "free_energies": "A free energy adds to each method's energy the zero-point and thermal terms of a rigid rotor and harmonic oscillator, with Grimme's free-rotor entropy for soft modes, at 1 mol/L. Each state is the lowest arrangement that was found for it, with no symmetry number or entropy of conformers, so values are for one bond. Changes of conformer and of hydrogen bonds, the moves of protons away from an intermediate's centre or within the reactants' and products' complexes, and a metal's uptake of water are all taken to be fast.", "barriers_and_rates": "The barrier is the largest rise in free energy along the path, from the separate reactants, their complex, or any intermediate that is reached before that rise's top. B3LYP-D4, with estimated thermal terms, judges which minima off the path are so reached. But where such a minimum seemed deep enough to raise the barrier, and its way in lay within about 30 kJ/mol of that top, ωB97M-V at 25 °C settles it for all methods. Every method's barrier is along the path that is lowest by ωB97M-V, which needn't be its own lowest. Rates are Eyring's, with no tunnelling or recrossing. The continuum is that of pure water at 25 °C at every temperature, which is a rough stand-in for a hot or concentrated bath, and its own entropy is counted in the energy. Bringing molecules together costs a gas's entropy here, so a barrier from the separate reactants probably grows too fast with temperature, by roughly 15 kJ/mol in 100 K, and these rates give no reliable activation energy."}, "known_errors": "These calculations missed their check against measurements, in every method. On 31 measured rates of molecules in water, ωB97M-V's barriers are 13 kJ/mol (17%) off on average, which is over a hundredfold in rate. It orders 49 of 53 clearly different pairs of molecules' rates rightly, but its differences are about as far off as the measured ones are large. Against 19 etch rates of Si, Ge and their compounds, each taken as one site's barrier, it's 27 kJ/mol (30%) off, and orders only 16 of 21 clear pairs rightly, so it doesn't predict selectivities. Its 22 activation energies are 30 kJ/mol (51%) too low on average. No molecule tested an oxidation, fluoride's attack on Si, or any bond of Si or Ge but Si–O, and nothing tested HfO₂, ZrO₂, a low-k film or any III–V compound but AlN. In our own tests, three new searches in place of the one, with an earlier and less thorough way of following them up, moved 102 barriers by 4 kJ/mol (6%) on average, 13 of them by over 10, and by at most 26. Converging and vibrating the structures again in a triple-zeta basis on every atom moved 21 smaller cases' barriers by 1.2 kJ/mol (1.4%) on average, and by at most 4. The forces leave out the grid's response. Adding it, on a finer grid, moved 34 structures' free energies by 0.3 kJ/mol on average (0.4% of a typical barrier), and by at most 3.", "separate_reactants": {"about": "The zero of every level is the cluster alone at 1 mol/L, and the etchant together with its waters at 1 mol/L, each in the continuum.", "cluster": {"centre": "Si2", "centre's_charge": 1.86, "centre's_neighbours": [{"atoms": "Si2–C5", "group": "CH₂(Si), which leaves", "length_ang": 1.842, "bond_order": 0.78, "charge": -1.14}, {"atoms": "Si2–O1", "group": "OH", "length_ang": 1.65, "bond_order": 0.75, "charge": -0.92, "hydrogen_bonds_accepted": 0, "angle_from_the_leaving_atom": 107}, {"atoms": "Si2–O3", "group": "OH", "length_ang": 1.645, "bond_order": 0.75, "charge": -0.92, "hydrogen_bonds_accepted": 0, "angle_from_the_leaving_atom": 108}, {"atoms": "Si2–O4", "group": "OH", "length_ang": 1.652, "bond_order": 0.75, "charge": -0.91, "hydrogen_bonds_accepted": 0, "angle_from_the_leaving_atom": 115}], "highest_filled_eV": -10.857, "lowest_empty_eV": 0.716}, "etchant_with_its_waters": {"molecules": "HF + 6 H₂O", "highest_filled_eV": -11.589}}, "mechanism": "dissociative: the bond breaks before the new group binds", "lowest_path_found": [{"point": "the reactants' complex", "molecules": "Si₂CH₈O₃ + F⁻ + H₃O⁺ + 5 H₂O", "free_energy_at_25_C_kJ_per_mol": {"ωB97M-V": 17.8, "PBE0-D3(BJ)": 10.4, "r²SCAN-D4": 6.8, "LC-ωPBE-D3(BJ)": 18.6, "ωB97M-V in C-PCM": 19.6}, "energy_without_thermal_terms_by_ωB97M-V_kJ_per_mol": -53.3, "centre": "Si2", "centre's_charge": 1.82, "centre's_neighbours": [{"atoms": "Si2–C5", "group": "CH₂(Si), which leaves", "length_ang": 1.847, "bond_order": 0.78, "charge": -1.13}, {"atoms": "Si2–O1", "group": "OH", "length_ang": 1.655, "bond_order": 0.71, "charge": -0.91, "hydrogen_bonds_accepted": 1, "angle_from_the_leaving_atom": 111}, {"atoms": "Si2–O3", "group": "OH", "length_ang": 1.641, "bond_order": 0.78, "charge": -0.94, "hydrogen_bonds_accepted": 0, "angle_from_the_leaving_atom": 109}, {"atoms": "Si2–O4", "group": "OH", "length_ang": 1.646, "bond_order": 0.76, "charge": -0.94, "hydrogen_bonds_accepted": 0, "angle_from_the_leaving_atom": 109}]}, {"point": "saddle 1", "what": "Between the two ends of its descents, H22 moves from F7 to C5.", "unstable_mode_per_cm": "784i", "that_mode_mostly_changes": ["F7–H22", "C5–H22"], "free_energy_at_25_C_kJ_per_mol": {"ωB97M-V": 152.9, "PBE0-D3(BJ)": 146.6, "r²SCAN-D4": 134.6, "LC-ωPBE-D3(BJ)": 155.0, "ωB97M-V in C-PCM": 157.7}, "energy_without_thermal_terms_by_ωB97M-V_kJ_per_mol": 95.6, "centre": "Si2", "centre's_charge": 1.9, "centre's_neighbours": [{"atoms": "Si2–C5", "group": "CH₃(Si), which leaves", "length_ang": 1.949, "bond_order": 0.51, "charge": -1.13}, {"atoms": "Si2–O1", "group": "OH", "length_ang": 1.612, "bond_order": 0.83, "charge": -0.92, "hydrogen_bonds_accepted": 0, "angle_from_the_leaving_atom": 112}, {"atoms": "Si2–O3", "group": "OH", "length_ang": 1.626, "bond_order": 0.77, "charge": -0.91, "hydrogen_bonds_accepted": 1, "angle_from_the_leaving_atom": 107}, {"atoms": "Si2–O4", "group": "OH", "length_ang": 1.622, "bond_order": 0.8, "charge": -0.93, "hydrogen_bonds_accepted": 0, "angle_from_the_leaving_atom": 105}], "other_changing_bonds": [{"atoms": "C5–H22", "length_ang": 1.306, "bond_order": 0.48}, {"atoms": "F7–H22", "length_ang": 1.264, "bond_order": 0.29}]}, {"point": "intermediate 1", "what": "an intermediate with the bond whole", "molecules": "Si₂CH₉O₃⁺ + F⁻ + 6 H₂O", "free_energy_at_25_C_kJ_per_mol": {"ωB97M-V": 143.0, "PBE0-D3(BJ)": 138.5, "r²SCAN-D4": 126.8, "LC-ωPBE-D3(BJ)": 148.1, "ωB97M-V in C-PCM": 150.4}, "energy_without_thermal_terms_by_ωB97M-V_kJ_per_mol": 83.0, "centre": "Si2", "centre's_charge": 1.95, "centre's_neighbours": [{"atoms": "Si2–C5", "group": "CH₃(Si), which leaves", "length_ang": 2.22, "bond_order": 0.24, "charge": -0.97}, {"atoms": "Si2–O1", "group": "OH", "length_ang": 1.592, "bond_order": 0.89, "charge": -0.92, "hydrogen_bonds_accepted": 0, "angle_from_the_leaving_atom": 102}, {"atoms": "Si2–O3", "group": "OH", "length_ang": 1.589, "bond_order": 0.89, "charge": -0.93, "hydrogen_bonds_accepted": 1, "angle_from_the_leaving_atom": 101}, {"atoms": "Si2–O4", "group": "OH", "length_ang": 1.592, "bond_order": 0.89, "charge": -0.91, "hydrogen_bonds_accepted": 0, "angle_from_the_leaving_atom": 103}]}, {"point": "saddle 2", "what": "Between the two ends of its descents, Si2–C5 breaks, H15 moves from O3 to O9 and H25 moves from O9 to F7.", "unstable_mode_per_cm": "624i", "that_mode_mostly_changes": ["O9–H15", "O3–H15"], "free_energy_at_25_C_kJ_per_mol": {"ωB97M-V": 159.6, "PBE0-D3(BJ)": 154.3, "r²SCAN-D4": 137.6, "LC-ωPBE-D3(BJ)": 165.5, "ωB97M-V in C-PCM": 166.4}, "energy_without_thermal_terms_by_ωB97M-V_kJ_per_mol": 95.6, "centre": "Si2", "centre's_charge": 1.93, "centre's_neighbours": [{"atoms": "Si2–C5", "group": "CH₃(Si), which leaves", "length_ang": 2.185, "bond_order": 0.27, "charge": -0.98}, {"atoms": "Si2–O1", "group": "OH", "length_ang": 1.604, "bond_order": 0.85, "charge": -0.92, "hydrogen_bonds_accepted": 0, "angle_from_the_leaving_atom": 102}, {"atoms": "Si2–O3", "group": "OH", "length_ang": 1.581, "bond_order": 0.94, "charge": -0.97, "hydrogen_bonds_accepted": 1, "angle_from_the_leaving_atom": 103}, {"atoms": "Si2–O4", "group": "OH", "length_ang": 1.605, "bond_order": 0.85, "charge": -0.91, "hydrogen_bonds_accepted": 0, "angle_from_the_leaving_atom": 102}], "other_changing_bonds": [{"atoms": "O3–H15", "length_ang": 1.183, "bond_order": 0.44}, {"atoms": "F7–H25", "length_ang": 1.44, "bond_order": 0.2}, {"atoms": "O9–H15", "length_ang": 1.229, "bond_order": 0.4}, {"atoms": "O9–H25", "length_ang": 1.033, "bond_order": 0.64}]}, {"point": "intermediate 2", "what": "an intermediate with the bond broken and nothing in its place", "molecules": "SiH₂O₃ + SiCH₆ + HF + 6 H₂O", "free_energy_at_25_C_kJ_per_mol": {"ωB97M-V": 130.3, "PBE0-D3(BJ)": 124.0, "r²SCAN-D4": 111.7, "LC-ωPBE-D3(BJ)": 136.1, "ωB97M-V in C-PCM": 134.2}, "energy_without_thermal_terms_by_ωB97M-V_kJ_per_mol": 72.9, "centre": "Si2", "centre's_charge": 1.87, "centre's_neighbours": [{"atoms": "Si2–C5", "group": "CH₃(Si), which leaves", "length_ang": 3.753, "bond_order": 0, "charge": -0.89}, {"atoms": "Si2–O1", "group": "OH", "length_ang": 1.588, "bond_order": 0.9, "charge": -0.93, "hydrogen_bonds_accepted": 0, "angle_from_the_leaving_atom": 133}, {"atoms": "Si2–O3", "group": "OH", "length_ang": 1.612, "bond_order": 0.81, "charge": -0.89, "hydrogen_bonds_accepted": 1, "angle_from_the_leaving_atom": 69}, {"atoms": "Si2–O4", "group": "O", "length_ang": 1.566, "bond_order": 1.01, "charge": -0.99, "hydrogen_bonds_accepted": 2, "angle_from_the_leaving_atom": 92}]}, {"point": "held point 1", "what": "No lower saddle was found for this part, in which Si2–F7 forms, H22 moves from F7 to O9 and H25 moves from O9 to O12. In its place this is the structure relaxed with Si2–F7 held apart, from which DFT falls to the bonded side when it's let go.", "force_left_on_that_bond_eV_per_ang": 0.05, "free_energy_at_25_C_kJ_per_mol": {"ωB97M-V": 146.8, "PBE0-D3(BJ)": 145.0, "r²SCAN-D4": 132.6, "LC-ωPBE-D3(BJ)": 156.9, "ωB97M-V in C-PCM": 152.6}, "energy_without_thermal_terms_by_ωB97M-V_kJ_per_mol": 85.4, "centre": "Si2", "centre's_charge": 1.85, "centre's_neighbours": [{"atoms": "Si2–C5", "group": "CH₃(Si), which leaves", "length_ang": 3.701, "bond_order": 0, "charge": -0.89}, {"atoms": "Si2–O1", "group": "OH", "length_ang": 1.601, "bond_order": 0.84, "charge": -0.91, "hydrogen_bonds_accepted": 0, "angle_from_the_leaving_atom": 138}, {"atoms": "Si2–O3", "group": "O", "length_ang": 1.545, "bond_order": 1.17, "charge": -1.08, "hydrogen_bonds_accepted": 1, "angle_from_the_leaving_atom": 78}, {"atoms": "Si2–O4", "group": "OH", "length_ang": 1.614, "bond_order": 0.79, "charge": -0.91, "hydrogen_bonds_accepted": 1, "angle_from_the_leaving_atom": 76}, {"atoms": "Si2–F7", "group": "FH", "length_ang": 3.478, "bond_order": 0, "charge": -0.6, "hydrogen_bonds_accepted": 0, "angle_from_the_leaving_atom": 138}]}, {"point": "the products' complex", "molecules": "SiH₃O₃F + SiCH₆ + 6 H₂O", "free_energy_at_25_C_kJ_per_mol": {"ωB97M-V": -82.1, "PBE0-D3(BJ)": -72.1, "r²SCAN-D4": -86.9, "LC-ωPBE-D3(BJ)": -66.6, "ωB97M-V in C-PCM": -84.2}, "energy_without_thermal_terms_by_ωB97M-V_kJ_per_mol": -153.1, "centre": "Si2", "centre's_charge": 1.99, "centre's_neighbours": [{"atoms": "Si2–C5", "group": "CH₃(Si), which leaves", "length_ang": 4.333, "bond_order": 0, "charge": -0.88}, {"atoms": "Si2–O1", "group": "OH", "length_ang": 1.622, "bond_order": 0.78, "charge": -0.94, "hydrogen_bonds_accepted": 0}, {"atoms": "Si2–O3", "group": "OH", "length_ang": 1.616, "bond_order": 0.8, "charge": -0.95, "hydrogen_bonds_accepted": 0}, {"atoms": "Si2–O4", "group": "OH", "length_ang": 1.63, "bond_order": 0.75, "charge": -0.91, "hydrogen_bonds_accepted": 1}, {"atoms": "Si2–F7", "group": "F", "length_ang": 1.612, "bond_order": 0.61, "charge": -0.59, "hydrogen_bonds_accepted": 0}]}], "barrier": {"at_25_C_kJ_per_mol": {"ωB97M-V": 159.6, "PBE0-D3(BJ)": 154.3, "r²SCAN-D4": 137.6, "LC-ωPBE-D3(BJ)": 165.5, "ωB97M-V in C-PCM": 166.4}, "range_over_the_methods_kJ_per_mol": 28.8, "that_range_as_percent_of_ωB97M-V's_barrier": 18, "by_ωB97M-V_it_runs": "from the separate reactants to saddle 2", "its_parts_by_ωB97M-V_kJ_per_mol": {"energy_in_a_vacuum": 91.9, "the_continuum": 3.6, "zero_point_energy": 6.5, "thermal_enthalpy": -2.8, "minus_T_times_entropy": 60.3}, "the_same_rise_by_the_structures'_B3LYP-D4_kJ_per_mol": 151.5}, "rates": [{"celsius": 25, "barrier_by_ωB97M-V_kJ_per_mol": 159.6, "log10_of_the_rate_per_second_with_1_mol_per_L_of_etchant": {"ωB97M-V": -15.2, "PBE0-D3(BJ)": -14.2, "r²SCAN-D4": -11.3, "LC-ωPBE-D3(BJ)": -16.2, "ωB97M-V in C-PCM": -16.4}, "log10_of_the_dilute_rate_constant_from_the_separate_reactants_by_ωB97M-V_L_per_mol_s": -15.2}, {"celsius": 80, "barrier_by_ωB97M-V_kJ_per_mol": 171.0, "log10_of_the_rate_per_second_with_1_mol_per_L_of_etchant": {"ωB97M-V": -12.4, "PBE0-D3(BJ)": -11.6, "r²SCAN-D4": -9.2, "LC-ωPBE-D3(BJ)": -13.3, "ωB97M-V in C-PCM": -13.4}}], "another_path": {"mechanism": "associative: the centre takes a new group, and the bond breaks afterwards", "points": ["the reactants' complex", {"point": "saddle 3", "what": "Between the two ends of its descents, Si2–F7 forms.", "unstable_mode_per_cm": "129i", "that_mode_mostly_changes": ["Si2–F7"], "free_energy_at_25_C_kJ_per_mol": {"ωB97M-V": 69.5, "PBE0-D3(BJ)": 73.7, "r²SCAN-D4": 63.8, "LC-ωPBE-D3(BJ)": 74.9, "ωB97M-V in C-PCM": 83.1}, "energy_without_thermal_terms_by_ωB97M-V_kJ_per_mol": -1.7, "centre": "Si2", "centre's_charge": 1.81, "centre's_neighbours": [{"atoms": "Si2–C5", "group": "CH₂(Si), which leaves", "length_ang": 1.856, "bond_order": 0.79, "charge": -1.12}, {"atoms": "Si2–O1", "group": "OH", "length_ang": 1.696, "bond_order": 0.65, "charge": -0.89, "hydrogen_bonds_accepted": 1, "angle_from_the_leaving_atom": 105}, {"atoms": "Si2–O3", "group": "OH", "length_ang": 1.67, "bond_order": 0.71, "charge": -0.88, "hydrogen_bonds_accepted": 1, "angle_from_the_leaving_atom": 118}, {"atoms": "Si2–O4", "group": "OH", "length_ang": 1.677, "bond_order": 0.69, "charge": -0.86, "hydrogen_bonds_accepted": 1, "angle_from_the_leaving_atom": 120}, {"atoms": "Si2–F7", "group": "F", "length_ang": 2.239, "bond_order": 0.19, "charge": -0.65, "hydrogen_bonds_accepted": 2, "angle_from_the_leaving_atom": 83}]}, {"point": "intermediate 3", "what": "an adduct", "molecules": "Si₂CH₈O₃F⁻ + H₃O⁺ + 5 H₂O", "free_energy_at_25_C_kJ_per_mol": {"ωB97M-V": 53.6, "PBE0-D3(BJ)": 54.7, "r²SCAN-D4": 45.3, "LC-ωPBE-D3(BJ)": 57.9, "ωB97M-V in C-PCM": 60.6}, "energy_without_thermal_terms_by_ωB97M-V_kJ_per_mol": -24.6, "centre": "Si2", "centre's_charge": 1.81, "centre's_neighbours": [{"atoms": "Si2–C5", "group": "CH₂(Si), which leaves", "length_ang": 1.879, "bond_order": 0.74, "charge": -1.11}, {"atoms": "Si2–O1", "group": "OH", "length_ang": 1.768, "bond_order": 0.55, "charge": -0.91, "hydrogen_bonds_accepted": 1, "angle_from_the_leaving_atom": 96}, {"atoms": "Si2–O3", "group": "OH", "length_ang": 1.7, "bond_order": 0.66, "charge": -0.86, "hydrogen_bonds_accepted": 1, "angle_from_the_leaving_atom": 120}, {"atoms": "Si2–O4", "group": "OH", "length_ang": 1.697, "bond_order": 0.68, "charge": -0.87, "hydrogen_bonds_accepted": 1, "angle_from_the_leaving_atom": 119}, {"atoms": "Si2–F7", "group": "F", "length_ang": 1.795, "bond_order": 0.42, "charge": -0.63, "hydrogen_bonds_accepted": 1, "angle_from_the_leaving_atom": 90}]}, {"point": "saddle 4", "what": "Between the two ends of its descents, Si2–C5 breaks and H16 moves from O4 to C5.", "unstable_mode_per_cm": "292i", "that_mode_mostly_changes": ["C5–H16", "Si2–C5"], "free_energy_at_25_C_kJ_per_mol": {"ωB97M-V": 171.8, "PBE0-D3(BJ)": 169.6, "r²SCAN-D4": 158.2, "LC-ωPBE-D3(BJ)": 189.9, "ωB97M-V in C-PCM": 176.7}, "energy_without_thermal_terms_by_ωB97M-V_kJ_per_mol": 103.5, "centre": "Si2", "centre's_charge": 1.94, "centre's_neighbours": [{"atoms": "Si2–C5", "group": "CH₂(Si), which leaves", "length_ang": 2.826, "bond_order": 0.17, "charge": -1.23}, {"atoms": "Si2–O1", "group": "OH", "length_ang": 1.646, "bond_order": 0.73, "charge": -0.87, "hydrogen_bonds_accepted": 1, "angle_from_the_leaving_atom": 84}, {"atoms": "Si2–O3", "group": "OH", "length_ang": 1.653, "bond_order": 0.71, "charge": -0.9, "hydrogen_bonds_accepted": 1, "angle_from_the_leaving_atom": 171}, {"atoms": "Si2–O4", "group": "OH", "length_ang": 1.644, "bond_order": 0.74, "charge": -0.9, "hydrogen_bonds_accepted": 1, "angle_from_the_leaving_atom": 71}, {"atoms": "Si2–F7", "group": "F", "length_ang": 1.619, "bond_order": 0.61, "charge": -0.58, "hydrogen_bonds_accepted": 0, "angle_from_the_leaving_atom": 81}], "other_changing_bonds": [{"atoms": "C5–H16", "length_ang": 1.875, "bond_order": 0.11}]}, "the products' complex"], "barrier_at_25_C_kJ_per_mol": {"ωB97M-V": 171.8, "PBE0-D3(BJ)": 169.6, "r²SCAN-D4": 158.2, "LC-ωPBE-D3(BJ)": 189.9, "ωB97M-V in C-PCM": 176.7}}, "net_reaction": {"about": "That bond's reaction with the neutral reagent, between separate molecules in the continuum with no explicit water, each at 1 mol/L but for water, which is pure. Against eight measured equilibria, ωB97M-V's net reactions are 28 kJ/mol (109%) too favourable for the four in which HF replaces a borate's OH, and 6 (47%) off on average for the rest. Against the NBS tables (Wagman et al., J. Phys. Chem. Ref. Data 11, Suppl. 2, 1982), ωB97M-V in SMD hydrates a lone HF 14 kJ/mol (43%) too weakly, and a water 4 kJ/mol (16%) too strongly, which by itself makes the side with HF too high.", "smiles": "F + O[Si](O)(O)C[SiH3] >> C[SiH3] + O[Si](O)(O)F", "free_energy_at_25_C_kJ_per_mol": {"ωB97M-V": -129.9, "PBE0-D3(BJ)": -123.0, "r²SCAN-D4": -136.6, "LC-ωPBE-D3(BJ)": -122.5, "CCSD(T)": -131.2, "ωB97M-V in C-PCM": -133.5}, "energy_without_thermal_terms_by_ωB97M-V_kJ_per_mol": -122.9}, "other_saddles_or_held_points": {"about": "These are the structures' own B3LYP-D4 energies, with no thermal terms, above the reactants' complex. None is on the paths above.", "list": [{"between": ["the products' complex", "an intermediate with the bond broken and nothing in its place"], "is_a_saddle": false, "energy_kJ_per_mol": 162.3, "changing_bonds_ang": ["Si–F 3.28"]}, {"between": ["the reactants' complex", "an intermediate with the bond broken and nothing in its place"], "is_a_saddle": true, "energy_kJ_per_mol": 183.6, "changing_bonds_ang": ["Si–C 1.96", "O–H 1.02", "C–H 1.25", "F–H 1.96", "F–H 1.34", "O–H 1.55"]}]}, "starts_in_the_search": 7683, "series": ["Si–CH₂SiH₃, with OH or F on the centre, in which what changes is the number of F groups on the centre", "Si(OH)₃ bound to a bridging C, in which what changes is the group that leaves", "Si(OH)–CH₂SiH₃, with OH or CH₂SiH₃ on the centre, in which what changes is the number of CH₂SiH₃ groups on the centre", "Si(OH)₃ bound to SiH₃ through a bridge, in which what changes is the bridge", "Si(OH)₃–CH₂SiH₃ with each etchant"], "structures_ang": {"the separate cluster": ["O -1.089 -1.054 -1.231", "Si 0.405 -0.538 -0.759", "O 1.176 -1.625 0.206", "O 1.382 -0.367 -2.080", "C 0.154 1.007 0.211", "Si -0.851 0.900 1.792", "H -1.162 -1.797 -1.848", "H 1.518 -2.446 -0.178", "H 1.048 0.132 -2.840", "H -0.332 1.747 -0.449", "H 1.149 1.413 0.467", "H -0.219 -0.029 2.763", "H -0.950 2.239 2.430", "H -2.228 0.418 1.516"], "the reactants' complex": ["O 0.303 -1.129 0.701", "Si 0.331 0.107 1.802", "O -1.223 0.557 2.078", "O 1.236 1.344 1.202", "C 1.083 -0.451 3.395", "Si 2.880 -0.980 3.352", "F -2.387 1.608 -0.032", "O 1.968 -1.038 -1.371", "O 0.730 0.932 -2.825", "O -1.614 -0.186 -3.619", "O -1.941 -2.313 -0.166", "O -2.948 -0.298 -1.409", "O -0.112 2.562 -0.844", "H 0.950 -1.121 -0.060", "H -1.723 0.946 1.311", "H 0.845 1.861 0.455", "H 0.491 -1.305 3.768", "H 0.981 0.357 4.141", "H 3.766 0.157 2.992", "H 3.095 -2.063 2.357", "H 3.309 -1.490 4.681", "H -1.111 -1.920 0.217", "H -2.590 -1.119 -0.913", "H 1.569 -0.349 -1.959", "H 1.260 1.408 -3.482", "H 0.455 1.608 -2.151", "H -2.035 0.380 -4.285", "H -0.746 0.248 -3.411", "H -2.473 -2.594 0.594", "H 1.955 -1.856 -1.891", "H -2.437 -0.233 -2.291", "H -2.711 0.551 -0.819", "H -0.123 3.527 -0.935", "H -1.036 2.292 -0.582"], "saddle 1": ["O -2.485 -0.014 -0.485", "Si -1.123 -0.850 -0.703", "O 0.136 -0.037 -1.332", "O -1.504 -2.096 -1.669", "C -0.511 -1.683 0.950", "Si 0.240 -1.908 2.713", "F -0.354 0.735 1.801", "O 0.839 2.490 -1.011", "O 1.815 2.222 1.480", "O 0.548 -3.644 -2.405", "O 2.322 -1.580 -2.074", "O -2.483 2.155 1.003", "O -1.429 4.021 -0.720", "H -2.525 0.835 0.051", "H 0.352 0.930 -1.183", "H -0.776 -2.718 -1.953", "H 0.284 -2.248 0.429", "H -1.406 -2.313 1.094", "H -0.705 -1.397 3.725", "H 0.415 -3.369 2.871", "H 1.548 -1.228 2.781", "H -0.438 -0.436 1.333", "H 1.492 2.755 -1.677", "H 1.321 2.473 -0.139", "H 2.611 1.671 1.536", "H 1.064 1.614 1.686", "H 0.743 -4.333 -1.751", "H 1.284 -2.987 -2.318", "H 2.702 -1.257 -2.905", "H 1.615 -0.933 -1.846", "H -2.144 2.887 0.432", "H -1.689 1.811 1.467", "H -0.569 3.557 -0.862", "H -1.195 4.873 -0.321"], "intermediate 1": ["O 0.148 -0.574 3.007", "Si 0.272 -1.135 1.522", "O 1.537 -0.795 0.622", "O -0.259 -2.635 1.456", "C -1.312 0.018 0.478", "Si -2.674 1.022 -0.424", "F 2.098 1.401 -0.162", "O -0.544 -0.544 -2.802", "O 1.465 -2.185 -1.902", "O 0.048 -4.103 -0.654", "O 0.832 1.783 -2.438", "O 0.767 3.134 1.286", "O 0.684 1.856 3.651", "H 0.366 0.390 3.264", "H 1.802 0.186 0.294", "H -0.137 -3.230 0.639", "H -1.911 -0.539 1.216", "H -0.899 -0.558 -0.364", "H -3.424 1.776 0.605", "H -2.022 1.946 -1.373", "H -3.562 0.067 -1.122", "H -0.685 0.834 0.873", "H -0.077 0.328 -2.730", "H -0.797 -0.621 -3.734", "H 1.674 -1.712 -1.072", "H 0.747 -1.636 -2.304", "H 0.605 -4.878 -0.483", "H 0.606 -3.489 -1.208", "H 1.345 1.646 -1.600", "H 1.501 1.918 -3.125", "H -0.109 3.220 0.882", "H 1.261 2.496 0.707", "H 0.678 2.379 2.801", "H -0.025 2.235 4.194"], "saddle 2": ["O -3.098 0.169 -1.003", "Si -1.533 -0.145 -1.162", "O -0.541 1.033 -1.517", "O -1.338 -1.539 -1.933", "C -0.966 -0.674 0.881", "Si -0.405 -0.875 2.702", "F -1.332 2.265 1.795", "O 2.007 0.331 -2.441", "O 0.480 2.458 0.139", "O 1.180 -2.343 -2.004", "O 2.594 0.690 0.211", "O -3.542 2.262 0.494", "O 2.128 -2.026 0.514", "H -3.341 0.999 -0.474", "H -0.050 1.765 -0.727", "H -0.405 -1.903 -2.015", "H -0.024 -0.917 0.368", "H -1.774 -1.414 0.794", "H -1.540 -0.496 3.570", "H -0.044 -2.292 2.920", "H 0.757 0.008 2.929", "H -1.250 0.392 0.984", "H 1.889 -0.642 -2.467", "H 1.094 0.653 -2.274", "H -0.207 2.420 0.909", "H 1.272 1.923 0.390", "H 1.401 -3.204 -2.392", "H 1.550 -2.345 -1.081", "H 3.492 1.012 0.383", "H 2.522 0.602 -0.776", "H -3.603 3.090 -0.006", "H -2.691 2.331 1.029", "H 2.929 -2.514 0.757", "H 2.390 -1.075 0.507"], "intermediate 2": ["O -0.274 1.691 -1.625", "Si 0.777 0.673 -1.007", "O 1.751 1.367 0.074", "O 1.315 -0.549 -1.825", "C 0.883 -1.277 2.198", "Si -0.525 -1.316 1.003", "F 3.303 -1.744 -1.320", "O 3.962 0.076 0.617", "O -2.407 2.001 1.640", "O -2.705 1.499 -1.027", "O -2.917 -1.163 -1.550", "O 0.256 2.485 2.196", "O -0.731 -1.908 -3.053", "H 0.054 -1.442 -2.674", "H 2.607 0.894 0.339", "H 2.414 -1.228 -1.558", "H 0.770 -2.111 2.911", "H 1.846 -1.391 1.678", "H -1.855 -1.049 1.587", "H -0.530 -2.455 0.068", "H -0.368 -0.081 0.077", "H 0.888 -0.332 2.761", "H 3.888 -0.681 -0.005", "H 3.941 -0.321 1.502", "H -2.668 1.263 2.211", "H -1.448 2.148 1.832", "H -2.668 1.626 -0.045", "H -1.297 1.644 -1.415", "H -3.712 -1.422 -2.040", "H -2.866 0.532 -1.180", "H 0.863 2.165 1.496", "H 0.397 3.443 2.232", "H -2.158 -1.430 -2.127", "H -0.785 -1.605 -3.971"], "held point 1": ["O 1.692 0.471 -0.501", "Si 0.184 0.963 -0.278", "O -0.426 2.073 -1.163", "O -0.727 -0.138 0.471", "C -1.750 2.927 2.190", "Si 0.082 3.092 1.983", "F -0.441 -1.282 -2.861", "O 3.344 -3.016 -1.731", "O 0.561 -3.163 -1.690", "O -3.308 0.205 0.393", "O -3.081 2.329 -1.278", "O 0.281 -2.687 0.984", "O 2.841 -1.634 0.582", "H 2.105 -0.319 -0.038", "H -1.998 1.984 2.701", "H -1.737 -0.033 0.464", "H -2.264 2.954 1.218", "H -2.119 3.764 2.806", "H 0.525 4.242 1.170", "H 0.617 1.869 1.231", "H 0.842 3.005 3.251", "H -0.015 -2.055 -2.367", "H 3.821 -3.861 -1.712", "H 3.761 -2.504 -2.443", "H 0.403 -3.053 -0.714", "H 1.541 -3.137 -1.785", "H -3.747 -0.541 -0.043", "H -3.369 0.961 -0.250", "H -2.083 2.269 -1.292", "H -3.361 2.171 -2.192", "H -0.177 -1.823 0.895", "H 1.223 -2.427 1.065", "H 3.160 -2.151 -0.197", "H 3.619 -1.456 1.132"], "the products' complex": ["O 0.600 -1.509 -2.187", "Si 1.587 -0.262 -1.869", "O 2.397 -0.347 -0.473", "O 0.786 1.146 -2.050", "C 0.416 -2.928 1.340", "Si 1.445 -2.569 2.858", "F 2.714 -0.372 -3.017", "O -1.805 -1.202 -1.005", "O -1.905 2.675 0.100", "O -1.962 1.231 -2.227", "O 1.270 0.850 1.576", "O 0.786 3.012 -0.152", "O -1.394 0.219 1.407", "H -0.294 -1.506 -1.753", "H 1.983 0.057 0.352", "H 0.890 1.882 -1.381", "H 0.920 -3.664 0.694", "H 0.257 -2.010 0.757", "H 1.656 -3.806 3.660", "H 2.784 -2.037 2.493", "H 0.778 -1.573 3.738", "H -2.337 1.463 -3.090", "H -2.508 -1.860 -1.113", "H -2.087 -0.404 -1.514", "H -2.094 2.276 -0.783", "H -2.587 3.347 0.249", "H -0.568 -3.332 1.626", "H -0.982 1.228 -2.341", "H 0.324 0.552 1.573", "H 1.227 1.734 1.156", "H -0.194 3.079 -0.028", "H 1.107 3.913 -0.310", "H -1.678 1.097 1.071", "H -1.534 -0.379 0.642"], "saddle 3": ["O 1.705 -0.195 -1.921", "Si 0.597 0.567 -0.888", "O -0.756 -0.330 -1.282", "O 1.389 0.085 0.510", "C 0.631 2.353 -1.392", "Si 0.865 3.631 -0.039", "F -0.813 1.337 0.671", "O -2.232 -2.667 1.942", "O -3.022 2.407 -0.315", "O 3.098 -2.473 -1.458", "O -0.630 -2.945 -0.202", "O -1.790 -0.079 2.635", "O 1.681 -2.531 0.674", "H 1.578 -0.032 -2.867", "H -1.556 -0.015 -0.832", "H 0.950 0.430 1.304", "H -0.328 2.581 -1.889", "H 1.419 2.488 -2.151", "H -0.420 4.178 0.457", "H 1.637 3.108 1.118", "H 1.642 4.784 -0.579", "H -1.396 0.461 1.898", "H -2.095 -1.718 2.204", "H -3.179 -2.747 1.756", "H -2.199 2.027 0.082", "H -3.742 2.049 0.225", "H 2.870 -3.141 -2.123", "H 0.711 -2.795 0.342", "H -0.744 -2.095 -0.686", "H -1.263 -2.883 0.565", "H 2.626 -1.644 -1.737", "H -1.159 -0.010 3.368", "H 2.295 -2.660 -0.140", "H 1.627 -1.526 0.751"], "intermediate 3": ["O 0.434 -0.417 -2.412", "Si 0.731 -0.879 -0.732", "O 0.988 0.760 -0.366", "O -0.822 -1.553 -0.605", "C 2.192 -2.006 -1.088", "Si 3.838 -1.125 -1.061", "F 0.941 -1.153 1.030", "O -2.886 0.222 -1.107", "O 0.628 2.224 1.814", "O -3.327 1.669 1.083", "O -1.360 1.486 -3.047", "O -0.920 -1.222 2.915", "O -1.510 1.279 2.821", "H 0.275 -1.164 -3.005", "H 0.936 1.337 -1.142", "H -1.007 -1.969 0.249", "H 2.086 -2.463 -2.086", "H 2.244 -2.820 -0.347", "H 4.124 -0.542 0.277", "H 4.959 -2.049 -1.389", "H 3.878 -0.016 -2.053", "H -0.173 -1.252 2.269", "H -2.460 0.778 -1.800", "H -2.196 -0.456 -0.910", "H 1.388 2.107 2.405", "H 0.810 1.647 1.018", "H -3.174 1.118 0.258", "H -4.208 1.423 1.405", "H -0.987 2.341 -2.783", "H -0.651 0.816 -2.840", "H -0.547 -1.501 3.766", "H -1.323 0.275 2.904", "H -2.260 1.413 2.121", "H -0.642 1.693 2.436"], "saddle 4": ["O -0.115 -0.950 0.774", "Si 0.551 0.489 1.216", "O -0.692 1.545 0.944", "O 1.734 1.192 0.317", "C 2.929 -1.020 1.444", "Si 2.452 -2.490 2.395", "F 0.753 0.591 2.819", "O 1.322 1.537 -2.372", "O 0.096 -0.795 -3.099", "O -2.694 -1.058 -0.152", "O -1.222 2.381 -1.613", "O -3.267 0.948 1.701", "O -2.190 0.134 -2.344", "H 0.436 -1.743 0.890", "H -1.588 1.333 1.295", "H 2.474 0.535 0.502", "H 3.674 -0.426 2.009", "H 3.391 -1.322 0.483", "H 1.972 -2.153 3.771", "H 1.294 -3.197 1.737", "H 3.434 -3.613 2.615", "H -3.442 0.665 2.612", "H 1.580 1.442 -1.422", "H 2.073 1.954 -2.818", "H 0.190 -0.977 -4.047", "H 0.643 0.012 -2.924", "H -1.773 -1.160 0.185", "H -2.440 -0.359 -1.464", "H -0.333 2.289 -2.025", "H -1.046 2.179 -0.660", "H -3.078 -0.394 0.463", "H -3.905 1.658 1.528", "H -1.337 -0.308 -2.698", "H -1.874 1.081 -2.063"]}, "run_times": ["search by a learned potential (OrbMol-v2) plus a model of solvation (34 atoms): 1,217 s on 32 vCPUs (AMD EPYC).", "convergence of saddles, with the descents to their ends, by B3LYP-D4 in C-PCM water, in PySCF, 12 runs (34 atoms): 310 to 4,657 s each on 16 vCPUs (AMD EPYC, Intel Xeon).", "relaxation of the lowest candidates by B3LYP-D4 in C-PCM water, in PySCF, 5 runs (34 atoms): 486 to 946 s each on 16 vCPUs (AMD EPYC).", "vibrations by B3LYP-D4 in C-PCM water, in PySCF, 10 runs (34 atoms): 837 to 1,165 s each on 32 vCPUs (AMD EPYC).", "def2-TZVPD single points in PySCF, in four functionals in SMD water, and in ωB97M-V also in C-PCM and a vacuum, 15 runs (34 atoms): 768 to 1,004 s each on 8 vCPUs (AMD EPYC, Intel Xeon).", "search by a learned potential (OrbMol-v2) plus a model of solvation, 2 runs (14 to 20 atoms): 36 to 680 s each on 16 vCPUs (AMD EPYC, Intel Xeon).", "relaxation of the lowest candidates by B3LYP-D4 in C-PCM water, in PySCF, 5 runs (2 to 20 atoms): 12 to 429 s each on 4 vCPUs (AMD EPYC, Intel Xeon).", "vibrations by B3LYP-D4 in C-PCM water, in PySCF, 4 runs (2 to 14 atoms): 7 to 440 s each on 4 vCPUs (AMD EPYC, Intel Xeon).", "vibrations by B3LYP-D4 in C-PCM water, in PySCF (20 atoms): 299 s on 16 vCPUs (Intel Xeon).", "search by a learned potential (OrbMol-v2) plus a model of solvation, 3 runs (2 to 8 atoms): 11 to 142 s each on 4 vCPUs (AMD EPYC, Intel Xeon).", "def2-TZVPD single points in PySCF, in four functionals in SMD water, and in ωB97M-V also in C-PCM and a vacuum, 5 runs (2 to 20 atoms): 11 to 288 s each on 4 vCPUs (AMD EPYC)."]}